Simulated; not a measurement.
{"formula": "Ca3Ru2O7", "space_group": "Cmc2_1", "property": "relaxed structure and formation energy", "method": {"name": "r²SCAN", "program": "dft", "known_error": "On oxides and halides in our tests, it missed measured formation enthalpies by 0.07 eV per atom and volumes by 1% on average. Its competing phases and elements may have used any of our builds. Put on one zero, their energies agreed within 0.13 meV per atom in nine of ten, but about one magnetic run in fifty ended in another state."}, "notes": ["A learned potential took the relaxation's first steps, and DFT finished it. No distortion of lower symmetry was looked for, except any that an order of spins or orbitals brings, so the crystal may be unstable against one.", "The hull is built from a list of measured and predicted phases of these elements, in the same method. Most of those were relaxed by a learned potential and then loosely by DFT, which in a few left the potential's cell as it was.", "In our tests the cohesive energies of 22 transition metals missed by 0.4 eV per atom on average, and a compound carries its elements' errors in proportion.", "The states at the Fermi level are averaged over about 0.1 eV.", "A label such as Ca1 counts that element's sites, in the structure's order.", "The formation energy is relative to fcc Ca, hcp Ru and O₂ molecules.", "Without a U, r²SCAN can turn an insulating oxide or halide with moments into a metal.", "The calculation leaves out spin–orbit coupling, which is strong on Ru, and can change or remove the moments, and with them the order and any gap.", "r²SCAN can give a metal moments that are too large, or that the real one lacks, and can choose the wrong order."], "caution": "Some of these results are doubtful; see the notes after them.", "values": {"formation_energy_eV_per_atom": -2.258, "energy_above_hull_meV_per_atom": 8, "cohesive_energy_eV_per_atom": 5.49, "band_gap_eV": 0.0, "states_at_fermi_level_per_eV_per_atom": 0.3, "unenhanced_sommerfeld_coefficient_mJ_per_K2_per_mol_of_atoms": 0.71, "density_g_per_cm3": 4.97, "volume_Å3_per_atom": 12.08, "magnetic_order": "ferromagnetic", "kind_of_order_is_decided_in_this_method": false, "net_moment_μB_per_formula_unit": 4.0, "dimensions_of_bonding": 3, "is_polar": true, "nearest_neighbours_Å": {"Ru–O": 1.98, "Ca–O": 2.28}, "neighbours": {"Ca1": "8 O at 2.34 to 2.68 Å [1 more O at 3.10 Å]", "Ca2": "6 O at 2.28 to 2.53 Å [2 more O at 3.14 to 3.23 Å]", "Ru": "6 O (2 at 1.98, 2 at 1.99 and 2 at 2.01 Å) [RuO₆ octahedron]", "O1": "2 Ru at 1.98 Å (152° apart) and 2 Ca at 2.34 and 2.39 Å", "O2 and O3": "2 Ru at 1.98 to 2.01 Å (150° apart) and 3 Ca at 2.30 to 2.68 Å", "O4": "1 Ru at 1.99 Å and 3 Ca (1 at 2.28, 1 at 2.32 and 1 at 2.38 Å)"}, "shortest_distances_of_other_pairs_Å": {"Ca–Ru": 3.02, "Ca–Ca": 3.6, "Ru–Ru": 3.84}, "lowest_mixture_of_other_formulas": [{"formula": "CaRuO3", "space_group": "Pnma", "share_of_atoms": 0.833, "formation_energy_eV_per_atom": -2.075, "structure_is_from": "the Materials Project"}, {"formula": "CaO", "space_group": "Fm-3m", "share_of_atoms": 0.167, "formation_energy_eV_per_atom": -3.219, "structure_is_from": "the Materials Project"}], "energy_above_that_mixture_meV_per_atom": 8}, "structure": {"cell": {"a": 19.454, "b": 5.374, "c": 5.548}, "sites": [["Ca", "4a", 0, 0.2338, 0], ["Ca", "8b", 0.1884, 0.2431, 0.1151], ["Ru", "8b", 0.0988, 0.2526, 0.5595], ["O", "4a", 0, 0.338, 0.5803], ["O", "8b", 0.0806, 0.0519, 0.2602], ["O", "8b", 0.1169, 0.4504, 0.8542], ["O", "8b", 0.1987, 0.1794, 0.5382]], "relaxed_in": "r²SCAN", "before_relaxation": {"source": "a calculated one from the Materials Project", "space_group": "Cmc2_1", "cell": {"a": 19.52, "b": 5.377, "c": 5.556}, "sites": [["Ca", "4a", 0, 0.2339, 0], ["Ca", "8b", 0.1884, 0.2438, 0.1148], ["Ru", "8b", 0.0987, 0.2526, 0.5594], ["O", "4a", 0, 0.337, 0.5793], ["O", "8b", 0.0807, 0.052, 0.2601], ["O", "8b", 0.1166, 0.4504, 0.8538], ["O", "8b", 0.1986, 0.1807, 0.5388]]}}, "measured": ["The measured magnetic order is antiferromagnetic, with ferromagnetic bilayers stacked antiferromagnetically, at 3.5 K, by neutron diffraction, on a single crystal (Bao et al., arXiv:0802.0713, 2008).", "The measured ordered moment of its Ru atoms is 1.8 ± 0.2 μB, at 3.5 K, by neutron diffraction, on a single crystal (Bao et al., arXiv:0802.0713, 2008).", "The measured Néel temperature is 56 K, by magnetometry, on a single crystal (Cao et al., arXiv:cond-mat/0304414, 2003).", "The measured Debye temperature is about 437 K, from the low-temperature heat capacity (assessed by Yuan et al., arXiv:1901.02512, 2019).", "A real order can be non-collinear, or repeat over a longer distance than any of the few arrangements that are calculated.", "An ordered moment that is measured by neutrons includes the orbital part, and in an antiferromagnet is lowered by zero-point fluctuations of the spins, while a calculated one is the spin within a sphere."], "notes_on_the_results": {"notes": ["Through its 8 O, Ca1 shares faces with 2 Ru, edges with 4 Ca and 4 Ru, and corners with 6 Ca and 2 Ru. Through its 6 O, Ca2 shares a face with 1 Ru, edges with 1 Ca and 2 Ru, and corners with 10 Ca (Ca–O–Ca 103 to 159°) and 2 Ru. Through its 6 O, Ru shares faces with 2 Ca, edges with 4 Ca, and corners with 3 Ca and 5 Ru (Ru–O–Ru 150 to 152°).", "Learned potentials relaxed some other structures of this formula and put them higher, and DFT didn't calculate them, so one may still be lower. The nearest are in space groups Ccce and I4/mmm, and are estimated to lie about 30 and 90 meV per atom higher.", "The relaxed crystal is itself among the listed phases, one from the Materials Project, and the Materials Project or the COD lists a sample in its space group.", "The magnetic order is undecided, since the lowest states are too close to rank with confidence."]}, "run_times": {"relaxation_and_ground_state": ["The learned potential PET-MAD, first guess at the structure, which DFT may not use (24 atoms): 14 s on 4 vCPUs (Intel Xeon).", "r²SCAN single point, 23 runs: from 22 s (24 atoms, 36 k-points, spin-polarised) to 10 min (48 atoms, 60 k-points, spin-polarised, light settings) on 4 vCPUs, summing to 68 min.", "r²SCAN single point, 4 runs (48 atoms, spin-polarised): from 44 s (50 k-points, light settings) to 4.7 min (192 k-points) on 16 vCPUs (AMD EPYC), summing to 10 min.", "r²SCAN single point, 2 runs (spin-polarised): 5 s (24 atoms, 384 k-points) and 8 s (48 atoms, 192 k-points) on one H100 GPU.", "r²SCAN relaxation, 5 runs (spin-polarised, 7 steps): from 94 s (48 atoms, 64 k-points) to 3.9 min (48 atoms, 45 k-points) on 16 vCPUs, summing to 14 min.", "r²SCAN single point with band energies (24 atoms, 384 k-points, bands at 149 k-points, spin-polarised): 1.9 min on 16 vCPUs (AMD EPYC).", "r²SCAN single point with band energies (24 atoms, 384 k-points, bands at 17 k-points, spin-polarised): 3.0 min on 4 vCPUs (AMD EPYC 9R45).", "Together these used 12 vCPU-hours and 13 s of an H100."]}}